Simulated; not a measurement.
{"material": "amorphous SiO₂/largely crystalline HfO₂ with an oxide layer of 75% Ga and 25% Ba", "family": "dipole layers between amorphous silica and largely crystalline hafnia", "design": {"dopant": "Ga", "codopant": "Ba", "share": 25}, "added_cations_1e14_per_cm2": {"Ba": 1.81, "Ga": 5.44}, "method": "Learned potentials made this structure. NEP89 quenched the two films, and PET-MAD relaxed them, and then, with every mass set to 25 u, melted the middle of the stack at 5000 K, held it at 3200 K for 4.5 ps, cooled it to 1400 K in 9 ps and then to 100 K, and relaxed it. r²SCAN at 500 eV (PAW, Γ point, dipole correction) then relaxed it for up to 12 steps, towards 0.12 eV/Å. Atoms tagged 0 stayed where the potentials put them, and those tagged 2 moved as one body. The undoped stacks' and crystalline oxides' values were calculated beforehand in the DFT code, with the same PAW files. A threshold shift is the vacuum step of a blank, which is the same stack with a layer of HfO₂, less this stack's.", "check_against_measurements": "This method missed its check: for six elements, differences between mean shifts were 0.32 V off, where 0.25 was allowed and predicting no change gives 0.44. That supports a large change's direction, and not its size. The other quantities are unchecked. No measured shift was compared for Ba. No measured shift was compared for Ga.", "limits": "There is no silicon channel, gate metal or fixed charge, and the layer was put at the interface by hand. The potentials have no explicit long-range electrostatics. PET-MAD's energies favour large dipoles more than r²SCAN's do, so it probably exaggerates differences between layers. The slab's free faces can set its gap. The melt's height is fixed by an assumed volume for each oxide, which the added thickness mostly repeats.", "note": "This is one small glass. Its step scatters from glass to glass by 0.6 to 1.2 V, depending on the layer, so only the mean of many is a prediction. A state's shares are as the DFT code divides it among the atoms, and another division would give other shares.", "zero_of_the_shifts": "The blank only adds HfO₂ to HfO₂, which should shift nothing, yet its vacuum step lies 0.26 ± 0.05 V from that of the stack with no layer, for an unknown cause. So the zero of these shifts is unsure by about that much, and those from the blank were mostly more negative than the measured ones.", "threshold_shift_of_all_cells_V": {"mean": -0.39, "standard_error": 0.079, "cells": 128, "mean_from_the_stack_with_no_layer": -0.126}, "r2SCAN": {"vacuum_step_hafnia_less_silica_eV": -1.399, "slab_gap_eV": 4.314, "highest_filled_state_shares": {"O": 0.94, "Si": 0.0, "Hf": 0.05, "Ba": 0.0, "Ga": 0.01}, "lowest_empty_state_shares": {"O": 0.41, "Si": 0.0, "Hf": 0.58, "Ba": 0.0, "Ga": 0.0}, "threshold_shift_V": -0.378, "largest_force_left_eV_per_angstrom": 0.105, "dopants": {"Ba": {"effective_coordination_number": 6.74, "oxygen_bond_angstrom": 2.77, "share_of_its_oxygens_on_Si": 0.71, "share_of_its_oxygens_on_Hf": 0.5}, "Ga": {"effective_coordination_number": 3.89, "oxygen_bond_angstrom": 1.846, "share_of_its_oxygens_on_Si": 0.48, "share_of_its_oxygens_on_Hf": 0.48}}, "Si_O_Si_bridges": 39, "oxygens_on_one_Si": 17, "O_O_bonds": 0}, "structure_from_the_learned_potentials": {"cell_angstrom": [10.5, 10.5, 29.0], "elements": "O O Si O Si Si Si O O O O Si O O O O O O O Si O Si O Si O Si Si O O Si O Si O O O O O Si O O Si O Si Si O O Si O O O O Si Si O O O Si O Si O O O O O O O O Si O Si Si O O O O O Hf O O Hf Hf Hf O O Hf O O O O O Hf O O Hf Hf Hf Hf O O O O O Hf O Hf O O O Hf O O O O O O O Hf Hf Hf Hf Hf O Hf Hf O O O O O O Hf O O Hf O O O Hf O O Hf O O O O O O Ba O O O Ga O Ba Ga O Ga Ga O Ga O O Ga", "tags": "1010111001001001011010101001001001000011101110100000010011100111011000101121211111112112222112121211112112212112222211111121211111112111122111111111111111111111111", "positions_angstrom": [[3.439, 1.336, 9.929], [4.858, 1.587, 7.536], [4.958, 6.808, 9.414], [4.294, 5.002, 6.614], [10.065, 4.951, 13.503], [2.566, 1.705, 11.26], [3.462, 7.977, 13.129], [9.667, 4.363, 6.019], [8.791, 8.791, 8.162], [0.968, 1.698, 10.898], [9.619, 6.216, 7.682], [8.195, 3.984, 6.64], [5.8, 8.073, 10.012], [8.882, 0.385, 5.068], [7.023, 5.058, 6.283], [9.02, 2.781, 10.519], [2.601, 3.229, 5.803], [3.257, 3.16, 11.773], [6.39, 3.489, 10.191], [2.325, 1.642, 5.904], [7.55, 7.303, 11.788], [7.65, 1.052, 5.913], [3.331, 0.897, 15.274], [9.894, 7.629, 8.418], [4.581, 2.85, 17.194], [5.708, 5.776, 6.871], [1.197, 8.036, 6.143], [3.089, 4.205, 14.913], [0.794, 8.129, 7.74], [0.125, 5.529, 6.588], [7.006, 9.767, 11.858], [8.999, 10.402, 8.168], [2.305, 1.253, 7.507], [4.895, 8.35, 12.388], [0.942, 1.291, 5.161], [7.701, 0.554, 7.465], [5.988, 5.991, 8.459], [3.509, 1.893, 8.413], [4.782, 5.877, 16.518], [0.903, 10.352, 14.706], [4.393, 7.272, 15.684], [0.524, 9.231, 5.29], [6.295, 8.367, 11.504], [2.235, 0.592, 14.045], [7.435, 6.336, 14.897], [8.339, 3.732, 8.236], [0.615, 7.673, 12.847], [3.242, 3.494, 8.423], [4.696, 9.592, 6.979], [5.389, 7.23, 6.21], [7.774, 2.646, 5.86], [4.857, 0.524, 6.278], [4.173, 8.086, 6.887], [8.376, 5.219, 10.473], [3.883, 7.493, 8.381], [3.593, 0.827, 5.295], [7.942, 3.775, 9.834], [2.141, 7.56, 12.222], [8.848, 6.583, 11.111], [1.544, 5.079, 7.248], [6.196, 0.616, 5.38], [0.891, 4.48, 12.791], [4.412, 5.813, 10.554], [9.781, 7.356, 10.035], [0.556, 6.672, 5.522], [9.386, 0.37, 9.687], [9.906, 6.39, 12.479], [10.387, 0.167, 5.647], [2.803, 8.039, 6.026], [2.924, 4.26, 7.018], [9.824, 1.434, 10.87], [10.269, 0.291, 7.258], [5.008, 2.804, 20.665], [8.471, 1.027, 21.142], [6.08, 4.537, 22.109], [0.432, 7.698, 19.593], [1.805, 6.283, 23.086], [5.076, 6.274, 20.591], [0.832, 4.612, 19.83], [1.803, 6.254, 19.283], [5.559, 6.022, 18.497], [3.44, 1.088, 17.32], [1.476, 2.066, 13.907], [8.529, 8.03, 21.045], [9.49, 1.035, 22.863], [7.378, 2.557, 19.428], [1.93, 10.109, 17.471], [6.078, 1.036, 22.116], [8.276, 2.784, 23.21], [3.134, 8.035, 23.047], [6.968, 6.289, 21.491], [1.67, 5.623, 17.295], [3.706, 5.013, 18.956], [1.805, 9.78, 23.089], [4.009, 8.101, 21.152], [6.968, 2.786, 21.491], [1.33, 2.715, 19.412], [8.274, 6.279, 23.206], [7.426, 6.316, 19.496], [9.896, 9.722, 18.67], [9.851, 2.856, 18.597], [7.416, 9.859, 19.455], [9.492, 4.535, 22.851], [5.584, 8.384, 15.537], [6.566, 2.419, 17.379], [3.13, 1.033, 23.037], [0.053, 2.777, 22.147], [2.891, 8.068, 19.446], [6.968, 9.787, 21.494], [8.457, 4.469, 21.055], [2.646, 6.205, 21.235], [8.273, 9.781, 23.216], [0.052, 6.282, 22.15], [0.052, 9.781, 22.159], [6.077, 8.037, 22.118], [0.765, 4.53, 23.923], [4.077, 4.519, 21.241], [4.048, 1.049, 21.186], [6.984, 4.549, 14.266], [8.62, 4.415, 19.012], [3.205, 4.34, 16.797], [6.905, 4.446, 17.848], [9.49, 8.035, 22.859], [9.015, 7.909, 18.828], [3.132, 4.537, 23.035], [3.124, 7.883, 16.438], [3.084, 1.064, 19.34], [2.503, 9.805, 21.227], [9.309, 0.943, 12.339], [6.939, 2.913, 15.439], [1.481, 8.796, 15.844], [4.993, 9.815, 20.684], [0.765, 1.035, 23.933], [8.977, 0.966, 19.117], [7.757, 8.411, 17.222], [5.646, 4.318, 12.918], [8.146, 1.175, 17.269], [1.804, 2.782, 23.084], [0.764, 8.029, 23.931], [5.372, 7.916, 18.414], [1.39, 9.627, 19.375], [10.151, 5.018, 15.121], [5.448, 0.448, 17.412], [2.55, 2.882, 21.176], [3.012, 9.257, 14.038], [0.493, 0.981, 19.901], [10.252, 8.876, 12.284], [5.55, 0.169, 14.069], [0.776, 7.453, 14.417], [10.493, 7.926, 16.848], [3.92, 6.816, 14.174], [6.315, 9.407, 17.997], [2.056, 2.722, 17.505], [9.608, 1.739, 15.059], [8.701, 9.741, 12.71], [2.913, 0.645, 12.47], [2.333, 3.607, 13.419], [5.03, 4.221, 11.219], [9.436, 5.929, 17.993], [7.456, 8.069, 15.424], [8.678, 4.143, 13.281], [8.062, 9.528, 14.439], [0.056, 6.122, 16.491]]}, "structure_after_r2SCAN": {"cell_angstrom": [10.5, 10.5, 29.0], "elements": "O O Si O Si Si Si O O O O Si O O O O O O O Si O Si O Si O Si Si O O Si O Si O O O O O Si O O Si O Si Si O O Si O O O O Si Si O O O Si O Si O O O O O O O O Si O Si Si O O O O O Hf O O Hf Hf Hf O O Hf O O O O O Hf O O Hf Hf Hf Hf O O O O O Hf O Hf O O O Hf O O O O O O O Hf Hf Hf Hf Hf O Hf Hf O O O O O O Hf O O Hf O O O Hf O O Hf O O O O O O Ba O O O Ga O Ba Ga O Ga Ga O Ga O O Ga", "tags": "1010111001001001011010101001001001000011101110100000010011100111011000101121211111112112222112121211112112212112222211111121211111112111122111111111111111111111111", "positions_angstrom": [[3.493, 1.334, 9.916], [4.858, 1.587, 7.536], [5.005, 6.873, 9.392], [4.294, 5.002, 6.614], [10.207, 5.052, 13.355], [2.608, 1.833, 11.182], [3.606, 8.026, 12.948], [9.667, 4.363, 6.019], [8.791, 8.791, 8.162], [1.027, 1.844, 10.778], [9.619, 6.216, 7.682], [8.195, 3.984, 6.64], [5.914, 8.152, 9.847], [8.882, 0.385, 5.068], [7.023, 5.058, 6.283], [9.072, 2.866, 10.481], [2.601, 3.229, 5.803], [3.344, 3.28, 11.644], [6.411, 3.512, 10.154], [2.325, 1.642, 5.904], [7.604, 7.407, 11.71], [7.65, 1.052, 5.913], [3.455, 1.089, 15.077], [9.894, 7.629, 8.418], [4.825, 2.978, 16.981], [5.708, 5.776, 6.871], [1.197, 8.036, 6.143], [3.328, 4.329, 14.714], [0.794, 8.129, 7.74], [0.125, 5.529, 6.588], [7.144, 9.883, 11.634], [8.999, 10.402, 8.168], [2.305, 1.253, 7.507], [4.997, 8.513, 12.186], [0.942, 1.291, 5.161], [7.701, 0.554, 7.465], [5.988, 5.991, 8.459], [3.509, 1.893, 8.413], [5.072, 5.961, 16.253], [1.066, 10.529, 14.545], [4.62, 7.339, 15.424], [0.524, 9.231, 5.29], [6.4, 8.491, 11.332], [2.264, 0.949, 13.956], [7.731, 6.446, 14.714], [8.339, 3.732, 8.236], [0.744, 7.763, 12.706], [3.242, 3.494, 8.423], [4.696, 9.592, 6.979], [5.389, 7.23, 6.21], [7.774, 2.646, 5.86], [4.857, 0.524, 6.278], [4.173, 8.086, 6.887], [8.361, 5.285, 10.446], [3.883, 7.493, 8.381], [3.593, 0.827, 5.295], [7.959, 3.826, 9.819], [2.258, 7.627, 12.061], [8.884, 6.634, 11.077], [1.544, 5.079, 7.248], [6.196, 0.616, 5.38], [1.045, 4.722, 12.566], [4.5, 5.943, 10.599], [9.846, 7.377, 10.017], [0.556, 6.672, 5.522], [9.415, 0.421, 9.659], [9.956, 6.507, 12.412], [10.387, 0.167, 5.647], [2.803, 8.039, 6.026], [2.924, 4.26, 7.018], [9.895, 1.529, 10.781], [10.269, 0.291, 7.258], [5.276, 2.944, 20.403], [8.733, 1.174, 20.889], [6.347, 4.681, 21.847], [0.699, 7.835, 19.387], [2.072, 6.427, 22.824], [5.351, 6.414, 20.332], [1.067, 4.767, 19.591], [2.059, 6.4, 19.026], [5.838, 6.169, 18.236], [3.681, 1.235, 17.131], [1.51, 2.381, 13.82], [8.789, 8.19, 20.783], [9.757, 1.179, 22.602], [7.639, 2.72, 19.186], [2.206, 10.224, 17.247], [6.345, 1.181, 21.854], [8.543, 2.928, 22.948], [3.402, 8.179, 22.785], [7.235, 6.433, 21.229], [1.912, 5.738, 17.053], [3.972, 5.171, 18.699], [2.072, 9.925, 22.827], [4.277, 8.238, 20.892], [7.236, 2.93, 21.229], [1.559, 2.864, 19.192], [8.541, 6.423, 22.944], [7.702, 6.458, 19.236], [10.159, 9.859, 18.446], [10.103, 2.986, 18.355], [7.649, 10.049, 19.203], [9.759, 4.679, 22.589], [5.798, 8.457, 15.264], [6.792, 2.544, 17.189], [3.398, 1.177, 22.775], [0.32, 2.921, 21.886], [3.16, 8.207, 19.187], [7.235, 9.931, 21.232], [8.724, 4.62, 20.796], [2.914, 6.345, 20.976], [8.541, 9.925, 22.955], [0.32, 6.426, 21.888], [0.319, 9.925, 21.897], [6.345, 8.181, 21.856], [1.032, 4.674, 23.662], [4.347, 4.662, 20.984], [4.324, 1.186, 20.944], [7.162, 4.668, 14.149], [8.898, 4.573, 18.75], [3.449, 4.472, 16.597], [7.183, 4.59, 17.582], [9.757, 8.179, 22.598], [9.312, 8.034, 18.542], [3.4, 4.681, 22.774], [3.358, 7.916, 16.213], [3.342, 1.188, 19.117], [2.777, 9.94, 20.977], [9.438, 1.03, 12.253], [7.158, 3.009, 15.259], [1.781, 8.96, 15.626], [5.259, 9.954, 20.427], [1.032, 1.179, 23.671], [9.24, 1.098, 18.88], [8.02, 8.563, 16.974], [5.812, 4.391, 12.831], [8.344, 1.27, 17.064], [2.071, 2.926, 22.822], [1.031, 8.173, 23.669], [5.65, 8.053, 18.141], [1.649, 9.754, 19.151], [10.376, 5.076, 14.958], [5.668, 0.563, 17.139], [2.818, 3.029, 20.922], [3.201, 9.245, 13.916], [0.754, 1.117, 19.675], [10.394, 8.974, 12.141], [5.615, 0.249, 13.849], [0.924, 7.546, 14.279], [10.797, 8.082, 16.676], [4.15, 6.839, 13.923], [6.583, 9.559, 17.747], [2.313, 2.864, 17.312], [9.629, 1.815, 14.85], [8.822, 9.821, 12.512], [2.909, 0.809, 12.422], [2.451, 3.862, 13.259], [5.105, 4.312, 11.174], [9.71, 6.073, 17.723], [7.667, 8.184, 15.192], [8.841, 4.21, 13.149], [8.192, 9.664, 14.227], [0.332, 6.298, 16.208]]}, "run_times": ["melt and quench of 2 cells with the learned potential PET-MAD, 64 runs (163 atoms): 2,168 to 7,586 s each on 4 vCPUs (AMD EPYC, Intel Xeon).", "r²SCAN relaxation, 128 runs (163 atoms): 116 to 710 s each on 16 vCPUs (AMD EPYC, Intel Xeon).", "HSE06 single point, 4 runs (163 atoms): 454 to 679 s each on 16 vCPUs (AMD EPYC)."]}